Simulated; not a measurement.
{"formula": "HgZn2Se3", "space_group": "Cc", "property": "vacancy", "of": {"defect": "Hg vacancy", "charge": 0}, "method": {"name": "r²SCAN+rVV10 supercell, relaxed in a fixed cell", "program": "dft", "known_error": "In 25 pure metals the vacancy's energy was 0.3 eV from the measured one on average and up to 1.1 eV off, and five vacancies other than O's in compounds with a gap were 0.2 to 1.1 eV too low; no alloy or metallic compound was checked, and of magnetic compounds only two oxides, whose O vacancies were 0.3 and 0.9 eV too high."}, "notes": ["It is in a supercell of 60 atoms that repeats every 11.5 Å.", "In the compound the chemical potential of Hg is at most its element's, and wherever it is lower, the vacancy costs less by as much.", "This functional tends to spread holes that may really be localised, with a distortion and a deep level, and no starting structure was made to localise a single one.", "Only the neutral defect was calculated, though in a crystal with a gap a charged one may cost less.", "The values leave out spin–orbit coupling.", "The remaining notes are on the crystal's structure and ground state.", "Without spin–orbit coupling, a narrow gap in r²SCAN+rVV10 of a compound of Sb, Te, Hg or Tl can be too wide as well as too narrow.", "With spin–orbit coupling a gap in r²SCAN+rVV10 is usually too narrow, so it needn't be nearer the real one than the gap without."], "caution": "Some of these results are doubtful; see the notes after them.", "structure": {"cell": {"a": 7.094, "b": 12.335, "c": 7.073, "beta": 109.09}, "sites": [["Hg", "4a", 0, 0.0873, 0], ["Zn", "4a", 0.0025, 0.417, 0.0037], ["Zn", "4a", 0.0034, 0.2545, 0.5056], ["Se", "4a", 0.1055, 0.4184, 0.3698], ["Se", "4a", 0.1379, 0.2629, 0.8726], ["Se", "4a", 0.1405, 0.0947, 0.3961]], "relaxed_in": "r²SCAN+rVV10", "starting_structure": "a calculated one from the Alexandria database"}, "values": {"formation_energy_with_its_atom_put_in_its_element_eV": 2.25, "the_same_with_no_atom_moved_eV": 2.83, "element_as": "solid Hg (space group R-3m)", "change_of_net_moment_muB": 0.0}, "ground_state": {"method": "r²SCAN+rVV10", "program": "dft", "energy_above_hull_meV_per_atom": 15, "magnetic_order": "none"}, "notes_on_the_results": {"notes": ["Relaxing moves the nearest atoms: 4 Se by 0.28 Å inwards on average.", "The crystal's gap in r²SCAN+rVV10 is 0.87 eV, and the vacancy leaves 2.0 holes in the valence band or near it. Electrons or holes crowd the band of so small a cell, and an estimate of that, 0.15 eV, has been taken off the energy. Even so, the vacancy's energy can lie 0.5 eV from a lone one's.", "A learned potential (PET-OMat) gave DFT its first guess, and found no other low minimum by pushing the atoms around this vacancy. From the undistorted crystal, DFT reached the same energy. Four further starting structures for DFT had a new bond between two of the vacancy's anions. Those gave no clearly lower form. Also relaxed: the same site from a starting structure with bonded anions, 0.23 eV higher (its largest move is Se's 1.00 Å and its shortest new contact is Se–Se at 2.43 Å); the same site from a starting structure with bonded anions, 0.29 eV higher (its largest move is Se's 1.15 Å and its shortest new contact is Se–Se at 2.43 Å); the same site from a starting structure with bonded anions, 0.50 eV higher (its largest move is Se's 1.03 Å and its shortest new contact is Se–Se at 2.43 Å); the same site from a starting structure with bonded anions, 0.55 eV higher. A hybrid might put the form with bonded anions lowest, since a functional without exact exchange favours holes that are spread out. HSE with 34.5% exact exchange and spin–orbit coupling puts the Te–Te pair of CdTe's Cd vacancy 0.52 eV under the tetrahedral form (Kavanagh et al., arXiv:2103.00984)."]}, "run_times": {"this_property": ["The learned potential PET-OMat, relaxations of a supercell with a vacancy (59 atoms, 1 defect position): 31 s on 16 vCPUs (AMD EPYC).", "r²SCAN+rVV10 relaxation in a fixed cell, 7 runs (9 k-points): from 53 s (59 atoms, 4 steps) to 1.8 min (59 atoms, 8 steps) on 16 vCPUs (AMD EPYC), summing to 9.3 min.", "r²SCAN+rVV10 single point, 15 runs: from 23 s (12 atoms, 150 k-points) to 2.0 min (59 atoms, 30 k-points) on 16 vCPUs (AMD EPYC), summing to 19 min.", "r²SCAN+rVV10 single point (12 atoms, 45 k-points): 15 s on 4 vCPUs (AMD EPYC).", "Together these used 7.8 vCPU-hours.", "Its runs, timed or not, include those on the perfect crystal, but not any shared ones behind its element's energy."]}}